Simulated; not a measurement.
{"series": "recombinative desorption, as the cover of the other sites changes (reaction: H* + H* → H₂(g); crystal: Si; face: (001)-2×1; strain: strained by +1.5% in its plane; at the two atoms of one dimer (Si–H and Si–H))", "what_changes": "the cover of the other sites", "about": "These values are gathered from the members' own records, and the series may have further members that aren't given here. A pair of members is compared in the methods that have both. The methods disagree on it if two put it in opposite orders, each by more than any stated margin, and it's otherwise too close to tell if one is within that margin. Signs are counted likewise. A percentage is null where the mean size is within the margin. Agreement between methods doesn't show that they're right.", "quantities": [{"quantity": "the barrier from the lowest earlier minimum on the surface to the saddle, in eV", "methods_and_checks": [{"for": ["H"], "about": "Plane-wave PAW DFT on slabs in the DFT code, with no zero-point terms. A learned potential proposed the structures, r²SCAN+rVV10 converged them, and any other method is a single point on those. This sort of step missed our check against measurements. Against 6 measured barriers to the desorption of H₂ from Si, Ge and diamond, and of HCl and HBr from Ge, with zero-point terms added and the lowest of our mechanisms for each, r²SCAN+rVV10 was off by 0.33 eV on average (15% of their mean size), and too high in 4. On the same structures the error was 0.34 eV (15%) in HSE06-D3(BJ), 0.43 eV (19%) in rev-vdW-DF2, 0.49 eV (21%) in RPBE. Of 8 differences over 0.3 eV between those cases, r²SCAN+rVV10 had the right sign in 8, and was off by 0.63 eV (39%) on average. Most of the references rest on desorption peaks with an assumed prefactor, and are uncertain by about 15%. The largest misses, on diamond, are each for one mechanism. RPBE has no dispersion term, so can put a state that dispersion binds, as it does a large adsorbed molecule, far too high. The methods' agreement is therefore also counted without it. A value “on a cluster” is a hybrid's on the slab, corrected to the named method on a cluster that is cut from it, and so isn't independent of that hybrid's."}, {"for": ["none"], "about": "Plane-wave PAW DFT on slabs in the DFT code, with no zero-point terms. A learned potential proposed the structures, r²SCAN+rVV10 converged them, and any other method is a single point on those. This sort of step missed our check against measurements. Against 6 measured barriers to the desorption of H₂ from Si, Ge and diamond, and of HCl and HBr from Ge, with zero-point terms added and the lowest of our mechanisms for each, r²SCAN+rVV10 was off by 0.33 eV on average (15% of their mean size), and too high in 4. On the same structures the error was 0.34 eV (15%) in HSE06-D3(BJ), 0.43 eV (19%) in rev-vdW-DF2, 0.49 eV (21%) in RPBE. Of 8 differences over 0.3 eV between those cases, r²SCAN+rVV10 had the right sign in 8, and was off by 0.63 eV (39%) on average. Most of the references rest on desorption peaks with an assumed prefactor, and are uncertain by about 15%. The largest misses, on diamond, are each for one mechanism. RPBE has no dispersion term, so can put a state that dispersion binds, as it does a large adsorbed molecule, far too high. The methods' agreement is therefore also counted without it."}], "members": [{"member": "H", "r²SCAN+rVV10": 2.68, "CCSD(T) on a cluster": 2.87, "HSE06-D3(BJ)": 2.64, "rev-vdW-DF2": 2.51, "RPBE": 2.53, "ωB97M-V on a cluster": 2.85}, {"member": "none", "r²SCAN+rVV10": 2.48, "HSE06-D3(BJ)": 2.45, "rev-vdW-DF2": 2.32, "RPBE": 2.32}], "agreement": {"margin": 0.03, "all methods but CCSD(T) on a cluster and RPBE and ωB97M-V on a cluster": {"on_each_member's_sign": {"agree": 2, "disagree": 0}, "on_each_pair's_order": {"agree": 1, "disagree": 0}}, "all methods": {"on_each_member's_sign": {"agree": 2, "disagree": 0}, "on_each_pair's_order": {"agree": 1, "disagree": 0}}, "HSE06-D3(BJ) against r²SCAN+rVV10": {"on_each_member's_sign": {"agree": 2, "disagree": 0}, "on_each_pair's_order": {"agree": 1, "disagree": 0}, "mean_difference": -0.035, "mean_absolute_difference_as_percent_of_the_mean_size": 1.4, "mean_absolute_difference_in_changes_between_members_as_percent_of_their_mean_size": 5.0}, "rev-vdW-DF2 against r²SCAN+rVV10": {"on_each_member's_sign": {"agree": 2, "disagree": 0}, "on_each_pair's_order": {"agree": 1, "disagree": 0}, "mean_difference": -0.165, "mean_absolute_difference_as_percent_of_the_mean_size": 6.4, "mean_absolute_difference_in_changes_between_members_as_percent_of_their_mean_size": 5.0}, "RPBE against r²SCAN+rVV10": {"on_each_member's_sign": {"agree": 2, "disagree": 0}, "on_each_pair's_order": {"agree": 1, "disagree": 0}, "mean_difference": -0.155, "mean_absolute_difference_as_percent_of_the_mean_size": 6.0, "mean_absolute_difference_in_changes_between_members_as_percent_of_their_mean_size": 5.0}}}, {"quantity": "the largest rise on the whole way from the reactants to the products, any desorption included, in eV", "methods_and_checks": [{"for": ["H"], "about": "Plane-wave PAW DFT on slabs in the DFT code, with no zero-point terms. A learned potential proposed the structures, r²SCAN+rVV10 converged them, and any other method is a single point on those. This sort of step missed our check against measurements. Against 6 measured barriers to the desorption of H₂ from Si, Ge and diamond, and of HCl and HBr from Ge, with zero-point terms added and the lowest of our mechanisms for each, r²SCAN+rVV10 was off by 0.33 eV on average (15% of their mean size), and too high in 4. On the same structures the error was 0.34 eV (15%) in HSE06-D3(BJ), 0.43 eV (19%) in rev-vdW-DF2, 0.49 eV (21%) in RPBE. Of 8 differences over 0.3 eV between those cases, r²SCAN+rVV10 had the right sign in 8, and was off by 0.63 eV (39%) on average. Most of the references rest on desorption peaks with an assumed prefactor, and are uncertain by about 15%. The largest misses, on diamond, are each for one mechanism. RPBE has no dispersion term, so can put a state that dispersion binds, as it does a large adsorbed molecule, far too high. The methods' agreement is therefore also counted without it. A value “on a cluster” is a hybrid's on the slab, corrected to the named method on a cluster that is cut from it, and so isn't independent of that hybrid's."}, {"for": ["none"], "about": "Plane-wave PAW DFT on slabs in the DFT code, with no zero-point terms. A learned potential proposed the structures, r²SCAN+rVV10 converged them, and any other method is a single point on those. This sort of step missed our check against measurements. Against 6 measured barriers to the desorption of H₂ from Si, Ge and diamond, and of HCl and HBr from Ge, with zero-point terms added and the lowest of our mechanisms for each, r²SCAN+rVV10 was off by 0.33 eV on average (15% of their mean size), and too high in 4. On the same structures the error was 0.34 eV (15%) in HSE06-D3(BJ), 0.43 eV (19%) in rev-vdW-DF2, 0.49 eV (21%) in RPBE. Of 8 differences over 0.3 eV between those cases, r²SCAN+rVV10 had the right sign in 8, and was off by 0.63 eV (39%) on average. Most of the references rest on desorption peaks with an assumed prefactor, and are uncertain by about 15%. The largest misses, on diamond, are each for one mechanism. RPBE has no dispersion term, so can put a state that dispersion binds, as it does a large adsorbed molecule, far too high. The methods' agreement is therefore also counted without it."}], "members": [{"member": "H", "r²SCAN+rVV10": 2.68, "CCSD(T) on a cluster": 2.87, "HSE06-D3(BJ)": 2.64, "rev-vdW-DF2": 2.51, "RPBE": 2.53, "ωB97M-V on a cluster": 2.85}, {"member": "none", "r²SCAN+rVV10": 2.48, "HSE06-D3(BJ)": 2.45, "rev-vdW-DF2": 2.32, "RPBE": 2.32}], "agreement": {"margin": 0.03, "all methods but CCSD(T) on a cluster and RPBE and ωB97M-V on a cluster": {"on_each_member's_sign": {"agree": 2, "disagree": 0}, "on_each_pair's_order": {"agree": 1, "disagree": 0}}, "all methods": {"on_each_member's_sign": {"agree": 2, "disagree": 0}, "on_each_pair's_order": {"agree": 1, "disagree": 0}}, "HSE06-D3(BJ) against r²SCAN+rVV10": {"on_each_member's_sign": {"agree": 2, "disagree": 0}, "on_each_pair's_order": {"agree": 1, "disagree": 0}, "mean_difference": -0.035, "mean_absolute_difference_as_percent_of_the_mean_size": 1.4, "mean_absolute_difference_in_changes_between_members_as_percent_of_their_mean_size": 5.0}, "rev-vdW-DF2 against r²SCAN+rVV10": {"on_each_member's_sign": {"agree": 2, "disagree": 0}, "on_each_pair's_order": {"agree": 1, "disagree": 0}, "mean_difference": -0.165, "mean_absolute_difference_as_percent_of_the_mean_size": 6.4, "mean_absolute_difference_in_changes_between_members_as_percent_of_their_mean_size": 5.0}, "RPBE against r²SCAN+rVV10": {"on_each_member's_sign": {"agree": 2, "disagree": 0}, "on_each_pair's_order": {"agree": 1, "disagree": 0}, "mean_difference": -0.155, "mean_absolute_difference_as_percent_of_the_mean_size": 6.0, "mean_absolute_difference_in_changes_between_members_as_percent_of_their_mean_size": 5.0}}}, {"quantity": "the reaction energy, in eV", "methods_and_checks": [{"for": ["H"], "about": "Plane-wave PAW DFT on slabs in the DFT code, with no zero-point terms. A learned potential proposed the structures, r²SCAN+rVV10 converged them, and any other method is a single point on those. This sort of step missed our check against measurements. Against 6 measured barriers to the desorption of H₂ from Si, Ge and diamond, and of HCl and HBr from Ge, with zero-point terms added and the lowest of our mechanisms for each, r²SCAN+rVV10 was off by 0.33 eV on average (15% of their mean size), and too high in 4. On the same structures the error was 0.34 eV (15%) in HSE06-D3(BJ), 0.43 eV (19%) in rev-vdW-DF2, 0.49 eV (21%) in RPBE. Of 8 differences over 0.3 eV between those cases, r²SCAN+rVV10 had the right sign in 8, and was off by 0.63 eV (39%) on average. Most of the references rest on desorption peaks with an assumed prefactor, and are uncertain by about 15%. The largest misses, on diamond, are each for one mechanism. RPBE has no dispersion term, so can put a state that dispersion binds, as it does a large adsorbed molecule, far too high. The methods' agreement is therefore also counted without it. A value “on a cluster” is a hybrid's on the slab, corrected to the named method on a cluster that is cut from it, and so isn't independent of that hybrid's."}, {"for": ["none"], "about": "Plane-wave PAW DFT on slabs in the DFT code, with no zero-point terms. A learned potential proposed the structures, r²SCAN+rVV10 converged them, and any other method is a single point on those. This sort of step missed our check against measurements. Against 6 measured barriers to the desorption of H₂ from Si, Ge and diamond, and of HCl and HBr from Ge, with zero-point terms added and the lowest of our mechanisms for each, r²SCAN+rVV10 was off by 0.33 eV on average (15% of their mean size), and too high in 4. On the same structures the error was 0.34 eV (15%) in HSE06-D3(BJ), 0.43 eV (19%) in rev-vdW-DF2, 0.49 eV (21%) in RPBE. Of 8 differences over 0.3 eV between those cases, r²SCAN+rVV10 had the right sign in 8, and was off by 0.63 eV (39%) on average. Most of the references rest on desorption peaks with an assumed prefactor, and are uncertain by about 15%. The largest misses, on diamond, are each for one mechanism. RPBE has no dispersion term, so can put a state that dispersion binds, as it does a large adsorbed molecule, far too high. The methods' agreement is therefore also counted without it."}], "members": [{"member": "H", "r²SCAN+rVV10": 2.21, "CCSD(T) on a cluster": 2.16, "HSE06-D3(BJ)": 2.18, "rev-vdW-DF2": 1.96, "RPBE": 1.86, "ωB97M-V on a cluster": 2.3}, {"member": "none", "r²SCAN+rVV10": 2.13, "HSE06-D3(BJ)": 2.08, "rev-vdW-DF2": 1.85, "RPBE": 1.7}], "agreement": {"margin": 0.03, "all methods but CCSD(T) on a cluster and RPBE and ωB97M-V on a cluster": {"on_each_member's_sign": {"agree": 2, "disagree": 0}, "on_each_pair's_order": {"agree": 1, "disagree": 0}}, "all methods": {"on_each_member's_sign": {"agree": 2, "disagree": 0}, "on_each_pair's_order": {"agree": 1, "disagree": 0}}, "HSE06-D3(BJ) against r²SCAN+rVV10": {"on_each_member's_sign": {"agree": 2, "disagree": 0}, "on_each_pair's_order": {"agree": 1, "disagree": 0}, "mean_difference": -0.04, "mean_absolute_difference_as_percent_of_the_mean_size": 1.8, "mean_absolute_difference_in_changes_between_members_as_percent_of_their_mean_size": 25.0}, "rev-vdW-DF2 against r²SCAN+rVV10": {"on_each_member's_sign": {"agree": 2, "disagree": 0}, "on_each_pair's_order": {"agree": 1, "disagree": 0}, "mean_difference": -0.265, "mean_absolute_difference_as_percent_of_the_mean_size": 12.2, "mean_absolute_difference_in_changes_between_members_as_percent_of_their_mean_size": 37.5}, "RPBE against r²SCAN+rVV10": {"on_each_member's_sign": {"agree": 2, "disagree": 0}, "on_each_pair's_order": {"agree": 1, "disagree": 0}, "mean_difference": -0.39, "mean_absolute_difference_as_percent_of_the_mean_size": 18.0, "mean_absolute_difference_in_changes_between_members_as_percent_of_their_mean_size": 100.0}}}]}